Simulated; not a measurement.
{"formula": "La5AuSe8", "space_group": "I-4", "property": "phonon spectrum", "method": {"name": "harmonic phonons by finite displacements in r²SCAN+rVV10", "program": "Our DFT code for the forces and phonopy 4.13 for the interpolation, with our own scripts for the force constants and sums", "known_error": "In our tests of r²SCAN, 11 of 136 crystals with a measured structure had an imaginary mode, and in 7 crystals whose lowest mode was at 20i to 73i cm⁻¹, VASP's lay within 9 cm⁻¹ of it."}, "notes": ["The force constants are from frozen waves at 4 distinct wavevectors, on a superlattice that is at least 15 Å across.", "The LO–TO splitting is from Born charges and ε∞ found by perturbation theory in our DFT code with r²SCAN.", "The optical frequencies at Γ are without the shift of the longitudinal modes.", "The zone's boundary is listed only where a wave doubles the cell.", "The dispersion's lines are in the reciprocal axes of the conventional cell, and run from Γ up to the wave that doubles the primitive cell. A point with * is interpolated, which is least sure for the lowest branches, and can make a real mode imaginary. At ζ = 0 the longitudinal modes have their shift for that direction.", "A negative frequency is an imaginary one.", "Wavevectors q are in the reciprocal axes of the conventional cell.", "The values leave out spin–orbit coupling."], "caution": "Some of these results are doubtful; see the notes after them.", "values": {"has_imaginary_modes": true, "most_imaginary_frequency_cm-1": -81, "most_imaginary_at": "q = (1/2, 1/2, 0)", "highest_frequency_cm-1": 208, "optical_frequencies_at_gamma_cm-1": [-24, -12, -12, 48, 65, 65, 65, 75, 79, 81, 81, 94, 94, 94, 106, 109, 111, 111, 113, 123, 132, 132, 136, 147, 147, 148, 151, 151, 151, 154, 158, 160, 162, 162, 164, 173, 178, 179, 179], "highest_longitudinal_frequency_at_gamma_cm-1": 208, "frequencies_at_zone_boundary_cm-1": {"q = (1/2, 1/2, 0)": [-81, -12, -10, 29, 44, 60, 63, 63, 69, 71, 78, 78, 83, 91, 92, 96, 99, 101, 103, 108, 113, 119, 126, 128, 131, 136, 139, 142, 144, 148, 151, 156, 157, 161, 165, 165, 169, 170, 177, 177, 188, 199], "q = (1/2, 0, 1/2)": [-56, -13, -11, 33, 42, 49, 59, 65, 70, 73, 77, 81, 84, 88, 91, 97, 100, 100, 106, 110, 114, 120, 125, 128, 130, 133, 137, 141, 146, 147, 148, 151, 156, 164, 165, 167, 171, 172, 173, 180, 192, 194], "q = (0, 0, 1)": [-13, -12, -12, 47, 48, 48, 60, 60, 61, 63, 67, 72, 72, 85, 85, 95, 109, 109, 111, 118, 119, 120, 133, 133, 136, 140, 140, 141, 144, 145, 154, 155, 155, 156, 156, 159, 167, 172, 178, 180, 180, 183]}, "dispersion_cm-1": {"(ζ, 0, 0)": {"ζ = 0": [-24, -12, 0, 0, 0, 10, 48, 65, 65, 72, 75, 79, 81, 84, 94, 94, 97, 106, 109, 111, 113, 113, 123, 132, 136, 140, 147, 147, 148, 151, 151, 154, 157, 158, 160, 162, 164, 173, 177, 178, 179, 203], "ζ = 1/2*": [-55, -14, -9, 28, 34, 43, 61, 62, 67, 72, 76, 78, 80, 82, 91, 95, 100, 107, 108, 110, 114, 120, 126, 127, 135, 140, 141, 143, 146, 149, 152, 154, 157, 158, 161, 166, 168, 170, 173, 179, 185, 197], "ζ = 1": [-13, -12, -12, 47, 48, 48, 60, 60, 61, 63, 67, 72, 72, 85, 85, 95, 109, 109, 111, 118, 119, 120, 133, 133, 136, 140, 140, 141, 144, 145, 154, 155, 155, 156, 156, 159, 167, 172, 178, 180, 180, 183]}, "(ζ, ζ, 0)": {"ζ = 0": [-24, -12, 0, 0, 0, 10, 48, 65, 65, 72, 75, 79, 81, 84, 94, 94, 97, 106, 109, 111, 113, 113, 123, 132, 136, 140, 147, 147, 148, 151, 151, 154, 157, 158, 160, 162, 164, 173, 177, 178, 179, 203], "ζ = 1/4*": [-62, -12, -6, 22, 34, 43, 48, 65, 70, 72, 75, 79, 84, 85, 90, 92, 100, 104, 107, 113, 114, 115, 124, 133, 134, 137, 140, 144, 146, 149, 151, 156, 157, 159, 162, 164, 168, 172, 176, 178, 184, 201], "ζ = 1/2": [-81, -12, -10, 29, 44, 60, 63, 63, 69, 71, 78, 78, 83, 91, 92, 96, 99, 101, 103, 108, 113, 119, 126, 128, 131, 136, 139, 142, 144, 148, 151, 156, 157, 161, 165, 165, 169, 170, 177, 177, 188, 199]}, "(0, 0, ζ)": {"ζ = 0": [-23, -12, -12, 0, 0, 0, 48, 65, 65, 65, 75, 79, 81, 81, 94, 94, 94, 106, 111, 111, 113, 113, 123, 132, 132, 144, 147, 147, 148, 151, 151, 151, 158, 160, 162, 162, 164, 173, 178, 179, 179, 208], "ζ = 1/2*": [-18, -12, -12, 35, 35, 45, 62, 62, 62, 73, 76, 77, 80, 80, 92, 92, 92, 107, 109, 109, 119, 126, 127, 129, 129, 140, 142, 142, 146, 147, 153, 153, 153, 162, 163, 163, 165, 173, 177, 180, 180, 200], "ζ = 1": [-13, -12, -12, 47, 48, 48, 60, 60, 61, 63, 67, 72, 72, 85, 85, 95, 109, 109, 111, 118, 119, 120, 133, 133, 136, 140, 140, 141, 144, 145, 154, 155, 155, 156, 156, 159, 167, 172, 178, 180, 180, 183]}}, "density_of_states": {"bin_width_cm-1": 20, "percent_of_modes": [0, 3, 5, 12, 12, 12, 13, 15, 14, 6, 0], "percent_imaginary": 7.1}, "mean_frequency_cm-1": null, "zero_point_energy_meV_per_atom": null, "vibrational_entropy_J_per_K_mol_atoms": null, "isochoric_heat_capacity_J_per_K_mol_atoms": null}, "structure": {"cell": {"a": 8.951, "c": 9.176}, "sites": [["La", "2a", 0, 0, 0], ["La", "8g", 0.1308, 0.251, 0.6148], ["Au", "2c", 0, 0.5, 0.25], ["Se", "8g", 0.0632, 0.1876, 0.2927], ["Se", "8g", 0.0802, 0.3169, 0.9303]], "relaxed_in": "r²SCAN+rVV10", "starting_structure": "a calculated one from the Alexandria database"}, "ground_state": {"method": "r²SCAN+rVV10", "program": "our DFT code", "energy_above_hull_meV_per_atom": 87, "magnetic_order": "none"}, "notes_on_the_results": {"notes": ["There are imaginary modes at 4 of the 4 wavevectors that were calculated. The lowest calculated mode is 81i cm⁻¹ at q = (1/2, 1/2, 0). It has 91% of its kinetic energy on Se, and moves the atoms mostly perpendicular to c. Se moves furthest. So the crystal would distort at 0 K, unless zero-point motion prevents it. Heat can make such a structure stable, which harmonic phonons can't show.", "The sums over the modes don't count as values, since they need every mode to be real. With every imaginary mode, which is 7.1% of all, taken as a real one of the same size, the sums over the zone give a mean frequency of 113 cm⁻¹, a zero-point energy of 21.0 meV per atom, and at 298 K an entropy of 44.3 and a heat capacity of 24.2 J/(K·mol of atoms).", "The remaining notes are on the crystal's structure and ground state.", "At its size, the gap in r²SCAN+rVV10 is typically 20 to 40% too narrow, by our tests, and can be under half the real one."]}, "run_times": {"this_property": ["Our DFT code, r²SCAN+rVV10 single point (14 atoms, 4×4×4 k-mesh): 35 s on 4 vCPUs (Intel Xeon).", "Our DFT code, r²SCAN+rVV10 single point, 96 runs: from 9 s (14 atoms, 4×4×4 k-mesh) to 88 s (28 atoms, 32 k-points) on 16 vCPUs, summing to 54 min.", "Our DFT code, r²SCAN DFPT permittivity and Born charges with their ground state (14 atoms, 45 k-points, further k-points of its own for the field's response): 69 s on 16 vCPUs (Intel Xeon).", "phonopy, phonon spectrum and thermal properties from given force constants (14 atoms): 4 s on 4 vCPUs (AMD EPYC).", "phonopy, phonon density of states from given force constants (14 atoms): 3 s on 4 vCPUs (AMD EPYC).", "phonopy, phonon dispersion from given force constants (14 atoms): 2 s on 4 vCPUs (AMD EPYC).", "Together these used 15 vCPU-hours."]}}